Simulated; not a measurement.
{"material": "amorphous SiO₂/largely crystalline HfO₂ with an oxide layer of 75% La and 25% P", "family": "dipole layers between amorphous silica and largely crystalline hafnia", "design": {"dopant": "La", "codopant": "P", "share": 25}, "added_cations_1e14_per_cm2": {"La": 5.44, "P": 1.81}, "method": "Learned potentials made this structure. NEP89 quenched the two films, and PET-MAD relaxed them, and then, with every mass set to 25 u, melted the middle of the stack at 5000 K, held it at 3200 K for 4.5 ps, cooled it to 1400 K in 9 ps and then to 100 K, and relaxed it. r²SCAN at 500 eV (PAW, Γ point, dipole correction) then relaxed it for up to 12 steps, towards 0.12 eV/Å. Atoms tagged 0 stayed where the potentials put them, and those tagged 2 moved as one body. The undoped stacks' and crystalline oxides' values were calculated beforehand in the DFT code, with the same PAW files. A threshold shift is the vacuum step of a blank, which is the same stack with a layer of HfO₂, less this stack's. In trials with P alone, no chain of bonds joined the silica to the hafnia in 3 of 16 cells. The shift of such a cell is that of two separate faces with the oxide between them, and not of a bonded gate stack.", "check_against_measurements": "This method missed its check: for six elements, differences between mean shifts were 0.32 V off, where 0.25 was allowed and predicting no change gives 0.44. That supports a large change's direction, and not its size. The other quantities are unchecked. No measured shift was compared for P.", "limits": "There is no silicon channel, gate metal or fixed charge, and the layer was put at the interface by hand. The potentials have no explicit long-range electrostatics. PET-MAD's energies favour large dipoles more than r²SCAN's do, so it probably exaggerates differences between layers. The slab's free faces can set its gap. The melt's height is fixed by an assumed volume for each oxide, which the added thickness mostly repeats.", "note": "This is one small glass. Its step scatters from glass to glass by 0.6 to 1.2 V, depending on the layer, so only the mean of many is a prediction. A state's shares are as the DFT code divides it among the atoms, and another division would give other shares.", "zero_of_the_shifts": "The blank only adds HfO₂ to HfO₂, which should shift nothing, yet its vacuum step lies 0.26 ± 0.05 V from that of the stack with no layer, for an unknown cause. So the zero of these shifts is unsure by about that much, and those from the blank were mostly more negative than the measured ones.", "threshold_shift_of_all_cells_V": {"mean": -0.515, "standard_error": 0.074, "cells": 128, "mean_from_the_stack_with_no_layer": -0.25}, "r2SCAN": {"vacuum_step_hafnia_less_silica_eV": -1.577, "slab_gap_eV": 4.247, "highest_filled_state_shares": {"O": 0.95, "Si": 0.0, "Hf": 0.05, "La": 0.0, "P": 0.0}, "lowest_empty_state_shares": {"O": 0.19, "Si": 0.0, "Hf": 0.17, "La": 0.64, "P": 0.0}, "threshold_shift_V": 0.155, "largest_force_left_eV_per_angstrom": 0.034, "dopants": {"La": {"effective_coordination_number": 5.49, "oxygen_bond_angstrom": 2.429, "share_of_its_oxygens_on_Si": 0.21, "share_of_its_oxygens_on_Hf": 0.76}, "P": {"effective_coordination_number": 3.93, "oxygen_bond_angstrom": 1.55, "share_of_its_oxygens_on_Si": 0.38, "share_of_its_oxygens_on_Hf": 0.25}}, "Si_O_Si_bridges": 43, "oxygens_on_one_Si": 10, "O_O_bonds": 0}, "structure_from_the_learned_potentials": {"cell_angstrom": [10.5, 10.5, 30.0], "elements": "O O Si O O O O O O Si Si O Si Si Si O O O Si O O O Si O O O Si Si O O Si O O O Si O Si O O Si O O O O O Si O Si O Si Si O O Si Si Si O O O O O Si O O O O Si Si O O O O Hf Hf O Hf O O Hf O Hf O O Hf Hf O Hf O Hf O O O O O O Hf O O O O O Hf O Hf O O Hf Hf O O Hf O O O O O O O O O Hf O O O O Hf O O Hf Hf Hf O O Hf O Hf Hf O O O O O Hf O O La La O O O La O La O O O O O P La P O La O O O", "tags": "1000010001111101010001000001111010010001110111011001110010010001001010101112121211112221212222111111221111212121222121221211221211112222222211221111111111111111111111", "positions_angstrom": [[5.449, 4.349, 10.376], [2.27, 1.735, 8.58], [4.449, 5.534, 6.382], [8.019, 7.15, 5.389], [8.524, 3.012, 6.614], [0.184, 5.234, 10.661], [5.318, 6.712, 5.641], [0.569, 9.319, 8.83], [6.514, 10.289, 7.88], [2.564, 0.708, 9.836], [2.594, 7.887, 12.09], [5.834, 8.614, 9.925], [1.021, 10.309, 12.4], [2.418, 3.141, 11.056], [6.81, 8.898, 8.697], [8.89, 0.67, 15.306], [5.598, 1.404, 6.017], [8.33, 9.047, 9.319], [6.651, 0.181, 6.282], [6.735, 7.722, 7.587], [9.37, 0.597, 8.033], [3.356, 1.821, 10.765], [8.494, 4.187, 7.727], [1.124, 5.967, 8.505], [9.398, 8.479, 7.08], [2.342, 7.92, 7.358], [1.857, 1.486, 6.992], [10.139, 3.738, 10.294], [6.448, 8.775, 12.484], [3.41, 5.061, 14.782], [8.28, 3.89, 12.693], [7.057, 4.287, 8.427], [5.032, 4.259, 12.936], [2.818, 5.676, 6.288], [5.484, 4.293, 8.772], [2.546, 3.58, 12.611], [4.62, 2.615, 6.514], [8.17, 0.663, 5.845], [8.886, 5.684, 7.31], [5.377, 8.21, 11.407], [1.246, 8.71, 12.372], [5.279, 6.611, 11.618], [1.88, 10.378, 6.76], [3.883, 8.8, 11.641], [0.873, 2.765, 10.685], [1.609, 5.693, 10.029], [4.791, 5.529, 7.977], [3.682, 3.834, 13.741], [5.97, 7.601, 14.879], [1.972, 9.331, 7.993], [1.638, 6.504, 7.038], [9.0, 3.405, 11.351], [1.963, 0.579, 13.43], [5.781, 5.089, 11.774], [9.27, 1.555, 6.71], [6.573, 7.714, 5.968], [2.264, 6.906, 10.842], [0.367, 1.914, 6.433], [4.869, 4.063, 5.782], [6.14, 10.16, 14.755], [4.868, 2.918, 8.116], [9.285, 6.987, 6.428], [3.149, 9.836, 8.985], [7.338, 5.143, 12.238], [9.59, 3.572, 8.755], [6.321, 9.27, 5.495], [6.729, 8.833, 14.069], [9.541, 9.507, 8.336], [1.366, 0.232, 10.86], [3.066, 2.214, 6.195], [2.683, 4.459, 10.118], [0.346, 6.641, 6.037], [2.891, 7.079, 18.963], [8.404, 4.331, 20.453], [6.483, 0.496, 20.917], [3.048, 0.71, 23.073], [9.824, 8.53, 19.982], [8.298, 9.802, 22.595], [3.037, 1.533, 19.207], [6.547, 7.397, 24.608], [4.936, 4.336, 20.427], [7.848, 3.167, 18.562], [2.633, 3.183, 20.239], [6.438, 1.67, 19.194], [10.048, 5.958, 23.085], [3.044, 4.584, 24.558], [8.301, 3.293, 24.181], [7.572, 8.034, 17.922], [4.799, 8.545, 24.179], [4.71, 0.205, 18.968], [1.299, 7.074, 22.792], [4.797, 1.829, 22.788], [4.798, 7.076, 22.79], [3.046, 9.834, 24.541], [8.255, 5.715, 18.929], [8.351, 9.808, 20.518], [10.033, 0.373, 21.024], [6.667, 8.511, 20.679], [6.624, 3.192, 20.707], [3.722, 8.977, 15.916], [10.046, 7.396, 24.607], [3.048, 5.957, 23.085], [8.948, 5.555, 16.207], [1.191, 4.576, 20.427], [3.06, 0.412, 20.95], [4.734, 2.852, 18.972], [6.547, 5.96, 23.082], [6.604, 7.018, 19.358], [10.052, 2.144, 24.601], [1.205, 0.573, 18.976], [8.298, 8.548, 24.18], [1.475, 8.401, 18.515], [8.303, 4.552, 22.602], [1.302, 1.828, 22.783], [1.294, 9.8, 22.594], [10.144, 3.338, 19.832], [6.55, 9.84, 24.551], [3.222, 5.707, 20.67], [4.803, 9.801, 22.595], [10.053, 4.586, 24.559], [1.138, 9.604, 20.344], [3.048, 2.14, 24.608], [6.537, 5.711, 20.986], [4.834, 7.984, 18.949], [4.794, 4.55, 22.602], [4.797, 3.293, 24.183], [3.456, 6.468, 17.056], [6.548, 4.587, 24.553], [4.705, 9.441, 20.555], [7.316, 4.618, 17.304], [3.99, 7.113, 15.185], [5.601, 5.295, 18.647], [8.297, 7.077, 22.79], [10.05, 0.709, 23.075], [6.548, 2.147, 24.604], [1.298, 8.544, 24.179], [6.548, 0.711, 23.076], [3.05, 7.394, 24.611], [10.047, 9.838, 24.55], [8.299, 1.828, 22.788], [9.991, 5.619, 21.021], [2.915, 8.436, 20.594], [1.301, 3.293, 24.181], [1.298, 4.549, 22.599], [8.208, 0.491, 18.901], [6.396, 2.002, 14.984], [3.634, 4.023, 16.869], [9.327, 4.436, 13.926], [1.318, 5.701, 18.78], [2.591, 1.938, 17.264], [9.859, 1.853, 17.97], [0.181, 9.445, 15.352], [5.85, 9.497, 17.044], [8.387, 8.872, 14.339], [5.841, 4.17, 16.163], [3.004, 7.276, 13.512], [3.919, 2.554, 14.724], [7.493, 2.653, 13.232], [9.489, 4.261, 15.471], [2.369, 0.282, 15.542], [9.499, 10.01, 14.551], [6.279, 1.234, 17.189], [9.97, 7.286, 17.989], [8.423, 3.248, 16.021], [9.966, 10.408, 13.077], [0.341, 3.832, 15.956]]}, "structure_after_r2SCAN": {"cell_angstrom": [10.5, 10.5, 30.0], "elements": "O O Si O O O O O O Si Si O Si Si Si O O O Si O O O Si O O O Si Si O O Si O O O Si O Si O O Si O O O O O Si O Si O Si Si O O Si Si Si O O O O O Si O O O O Si Si O O O O Hf Hf O Hf O O Hf O Hf O O Hf Hf O Hf O Hf O O O O O O Hf O O O O O Hf O Hf O O Hf Hf O O Hf O O O O O O O O O Hf O O O O Hf O O Hf Hf Hf O O Hf O Hf Hf O O O O O Hf O O La La O O O La O La O O O O O P La P O La O O O", "tags": "1000010001111101010001000001111010010001110111011001110010010001001010101112121211112221212222111111221111212121222121221211221211112222222211221111111111111111111111", "positions_angstrom": [[5.414, 4.291, 10.37], [2.27, 1.735, 8.58], [4.449, 5.534, 6.382], [8.019, 7.15, 5.389], [8.524, 3.012, 6.614], [0.162, 5.222, 10.666], [5.318, 6.712, 5.641], [0.569, 9.319, 8.83], [6.514, 10.289, 7.88], [2.528, 0.692, 9.829], [2.537, 7.888, 12.049], [5.794, 8.584, 9.886], [0.887, 10.304, 12.319], [2.331, 3.107, 11.032], [6.81, 8.898, 8.697], [8.738, 0.61, 15.2], [5.598, 1.404, 6.017], [8.326, 9.048, 9.319], [6.651, 0.181, 6.282], [6.735, 7.722, 7.587], [9.37, 0.597, 8.033], [3.292, 1.794, 10.789], [8.494, 4.187, 7.727], [1.124, 5.967, 8.505], [9.398, 8.479, 7.08], [2.342, 7.92, 7.358], [1.857, 1.486, 6.992], [10.092, 3.74, 10.292], [6.416, 8.662, 12.417], [3.196, 5.002, 14.724], [8.146, 3.821, 12.632], [7.057, 4.287, 8.427], [4.878, 4.216, 12.907], [2.818, 5.676, 6.288], [5.484, 4.293, 8.772], [2.376, 3.572, 12.577], [4.62, 2.615, 6.514], [8.17, 0.663, 5.845], [8.886, 5.684, 7.31], [5.31, 8.158, 11.352], [1.198, 8.72, 12.336], [5.155, 6.561, 11.552], [1.88, 10.378, 6.76], [3.838, 8.796, 11.618], [0.794, 2.73, 10.658], [1.582, 5.674, 10.024], [4.791, 5.529, 7.977], [3.513, 3.796, 13.694], [5.862, 7.502, 14.818], [1.972, 9.331, 7.993], [1.638, 6.504, 7.038], [8.902, 3.436, 11.287], [1.76, 0.656, 13.335], [5.666, 5.049, 11.769], [9.27, 1.555, 6.71], [6.573, 7.714, 5.968], [2.226, 6.911, 10.8], [0.367, 1.914, 6.433], [4.869, 4.063, 5.782], [6.015, 10.058, 14.646], [4.868, 2.918, 8.116], [9.285, 6.987, 6.428], [3.149, 9.836, 8.985], [7.206, 5.106, 12.274], [9.59, 3.572, 8.755], [6.321, 9.27, 5.495], [6.637, 8.722, 14.007], [9.541, 9.507, 8.336], [1.283, 0.217, 10.79], [3.066, 2.214, 6.195], [2.638, 4.426, 10.108], [0.346, 6.641, 6.037], [2.625, 6.906, 18.862], [8.144, 4.125, 20.31], [6.202, 0.319, 20.771], [2.759, 0.508, 22.93], [9.537, 8.343, 19.878], [8.009, 9.6, 22.451], [2.753, 1.359, 19.082], [6.258, 7.194, 24.464], [4.667, 4.157, 20.307], [7.58, 2.987, 18.427], [2.333, 2.975, 20.142], [6.161, 1.516, 19.051], [9.758, 5.755, 22.941], [2.755, 4.381, 24.415], [8.012, 3.091, 24.037], [7.328, 7.831, 17.821], [4.51, 8.342, 24.035], [4.442, 0.044, 18.822], [1.01, 6.872, 22.649], [4.507, 1.626, 22.644], [4.509, 6.874, 22.646], [2.757, 9.632, 24.398], [7.974, 5.525, 18.817], [8.065, 9.627, 20.367], [9.735, 0.195, 20.872], [6.396, 8.327, 20.552], [6.353, 3.007, 20.57], [3.6, 8.874, 15.842], [9.757, 7.194, 24.464], [2.759, 5.755, 22.941], [8.772, 5.397, 16.127], [0.912, 4.372, 20.288], [2.775, 0.223, 20.809], [4.436, 2.673, 18.875], [6.258, 5.758, 22.938], [6.318, 6.835, 19.236], [9.763, 1.941, 24.458], [0.926, 0.376, 18.834], [8.009, 8.345, 24.036], [1.186, 8.199, 18.426], [8.014, 4.35, 22.458], [1.013, 1.625, 22.639], [1.004, 9.597, 22.451], [9.875, 3.153, 19.667], [6.261, 9.637, 24.407], [2.946, 5.516, 20.549], [4.514, 9.598, 22.452], [9.764, 4.384, 24.415], [0.854, 9.416, 20.209], [2.759, 1.938, 24.464], [6.246, 5.528, 20.854], [4.569, 7.813, 18.836], [4.504, 4.348, 22.458], [4.508, 3.091, 24.039], [3.226, 6.353, 16.966], [6.259, 4.384, 24.409], [4.431, 9.269, 20.408], [7.076, 4.46, 17.179], [3.861, 7.022, 15.139], [5.317, 5.099, 18.522], [8.007, 6.874, 22.647], [9.761, 0.506, 22.931], [6.259, 1.944, 24.46], [1.009, 8.341, 24.035], [6.259, 0.508, 22.932], [2.761, 7.192, 24.467], [9.758, 9.635, 24.406], [8.01, 1.625, 22.644], [9.712, 5.424, 20.871], [2.644, 8.255, 20.48], [1.012, 3.09, 24.037], [1.009, 4.346, 22.456], [7.88, 0.264, 18.7], [6.179, 1.913, 14.801], [3.405, 3.921, 16.801], [9.208, 4.297, 13.866], [1.08, 5.495, 18.637], [2.282, 1.84, 17.169], [9.614, 1.639, 17.78], [0.084, 9.451, 15.233], [5.713, 9.391, 16.947], [8.294, 8.789, 14.282], [5.614, 4.098, 16.013], [2.926, 7.233, 13.452], [3.727, 2.485, 14.644], [7.351, 2.555, 13.083], [9.292, 4.095, 15.404], [2.295, 0.25, 15.398], [9.377, 9.962, 14.447], [5.958, 1.163, 17.026], [9.716, 7.06, 17.914], [8.171, 3.117, 15.897], [9.81, 10.34, 12.96], [0.102, 3.596, 15.929]]}, "run_times": ["melt and quench of 2 cells with the learned potential PET-MAD, 64 runs (166 atoms): 2,518 to 6,995 s each on 4 vCPUs (AMD EPYC, Intel Xeon).", "r²SCAN relaxation, 128 runs (166 atoms): 120 to 967 s each on 16 vCPUs (AMD EPYC, Intel Xeon).", "HSE06 single point, 4 runs (166 atoms): 465 to 1,938 s each on 16 vCPUs (AMD EPYC, Intel Xeon)."]}